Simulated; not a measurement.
{"formula": "NiPd2Ag", "space_group": "P4/mmm", "property": "plasma frequency and Fermi velocity", "method": {"name": "r²SCAN", "program": "The DFT code and BoltzTraP2 26.3.1", "known_error": "In our tests on 28 metals, its plasma frequencies missed the measured ones by 13% in the median and were mostly too high, most of all in the magnets Fe and FeSn, at 1.7 and 2.6 times the measured."}, "notes": ["BoltzTraP2 interpolated the bands from 1071 irreducible k-points. The sums over the Fermi surface are at 300 K, without spin–orbit coupling. The plasma frequency is Drude's, unscreened. All electrons are taken to have one mean free path λ, which isn't calculated. Correlations that make electrons heavier are left out.", "These are the figures of the magnetic order that is given, and can change much with that order.", "The remaining notes are on the crystal's structure and ground state.", "r²SCAN can give a metal moments that are too large, or that the real one lacks, and can choose the wrong order."], "caution": "The crystal's structure or ground state is in some doubt; see the notes after the results.", "values": {"plasma_frequency_eV": 4.98, "rms_fermi_velocity_1e5_m_per_s": 4.99, "resistivity_times_mean_free_path_1e-16_ohm_m2": 11.6, "lowest_plasma_frequency_eV": 3.98, "highest_plasma_frequency_eV": 5.41, "resistivity_times_mean_free_path_along_best_axis_1e-16_ohm_m2": 9.6, "resistivity_times_mean_free_path_along_worst_axis_1e-16_ohm_m2": 19.5}, "structure": {"cell": {"a": 2.803, "c": 7.379}, "sites": [["Ni", "1a", 0, 0, 0], ["Pd", "2h", 0.5, 0.5, 0.2208], ["Ag", "1b", 0, 0, 0.5]], "relaxed_in": "r²SCAN", "starting_structure": "a calculated one from the Alexandria database"}, "ground_state": {"method": "r²SCAN", "program": "dft", "energy_above_hull_meV_per_atom": 28, "magnetic_order": "antiferromagnetic", "kind_of_order_is_decided_in_this_method": false}, "notes_on_the_results": {"notes": ["The plasma frequency is 5.41 eV in the ab plane and 3.98 along c, with a root mean square of 4.98. On their own k-mesh, these sums have 0.55 states per eV and atom at the Fermi level.", "The resistivity times λ is 9.60 × 10⁻¹⁶ Ω m² in the ab plane and 19.5 along c, with a harmonic mean of 11.6.", "The remaining notes are on the crystal's structure and ground state.", "The magnetic order is undecided, since the lowest states are too close to rank with confidence."]}, "run_times": {"this_property": ["r²SCAN single point with band energies, 9 runs (8 atoms, 1,734 k-points, spin-polarised): from 21 s (bands at 357 k-points) to 30 s (bands at 320 k-points) on 16 vCPUs (AMD EPYC), summing to 3.9 min.", "BoltzTraP2, band interpolation and Boltzmann transport, 4 runs (8 atoms, 28 bands): from 19 s (84 irreducible k-points) to 43 s (1,071 irreducible k-points) on 4 vCPUs (AMD EPYC), summing to 1.9 min.", "Together these used 69 vCPU-minutes."]}}